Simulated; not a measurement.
{"formula": "Mn5VO8", "space_group": "C2/m", "property": "magnetic ground state among collinear orders", "method": {"name": "r²SCAN+U (U = 1.7 eV on Mn and 1 eV on V)", "program": "dft", "known_error": "On oxides and halides with a U in our tests, it told rightly whether a magnet has a net moment or is an antiferromagnet in 158 of 184, missed measured ordered moments by 0.3 μB on average, and gave an order to 10 of 11 that really have none. Its competing phases and elements may have used one too. Put on one zero, their energies agreed within 0.13 meV per atom in nine of ten, but about one magnetic run in fifty ended in another state."}, "notes": ["The moments are spins alone, and a site's is that within a sphere whose radius is about 0.4 of its atom's shortest bond.", "A label such as Mn1 counts that element's sites, in the structure's order.", "In our tests on oxides of divalent Mn or Ni, the gap in r²SCAN with a U was mostly too narrow, by up to 1.8 eV."], "caution": "Some of these results are doubtful; see the notes after them.", "values": {"magnetic_order": "ferrimagnetic", "kind_of_order_is_decided_in_this_method": true, "net_moment_μB_per_formula_unit": 4.0, "magnetisation_T": 0.29, "site_moments_μB": {"Mn1": 3.32, "Mn2": 3.32, "Mn3": -4.23, "Mn4": -4.17, "Mn5": 4.17, "V": 0.09}, "list_of_orders": [{"order": "the ground state's order (spins opposed in none of the Mn5–Mn5 pairs at 3.04 Å, all of the Mn2–Mn4 pairs at 3.11 Å, none of the Mn1–Mn2 pairs at 3.11 Å, all of the Mn3–Mn5 pairs at 4.37 Å, all of the Mn1–Mn4 pairs at 4.40 Å, all of the Mn3–Mn5 pairs at 4.44 Å and all of the Mn4–Mn5 pairs at 4.83 Å)", "energy_meV_per_magnetic_atom": -31}, {"order": "spins opposed in none of the Mn5–Mn5 pairs at 3.04 Å, all of the Mn2–Mn4 pairs at 3.11 Å, none of the Mn1–Mn2 pairs at 3.11 Å, all of the Mn3–Mn5 pairs at 4.37 Å, all of the Mn1–Mn4 pairs at 4.40 Å, all of the Mn3–Mn5 pairs at 4.44 Å and none of the Mn4–Mn5 pairs at 4.83 Å", "energy_meV_per_magnetic_atom": -30}, {"order": "spins opposed in all of the Mn5–Mn5 pairs at 3.04 Å, all of the Mn2–Mn4 pairs at 3.11 Å, half of the Mn1–Mn2 pairs at 3.11 Å, none of the Mn3–Mn5 pairs at 4.37 Å, half of the Mn1–Mn4 pairs at 4.40 Å, all of the Mn3–Mn5 pairs at 4.44 Å and half of the Mn4–Mn5 pairs at 4.83 Å", "energy_meV_per_magnetic_atom": -30}, {"order": "parallel spins", "energy_meV_per_magnetic_atom": 0}]}, "structure": {"cell": {"a": 19.6, "b": 6.223, "c": 5.392, "beta": 99.6}, "sites": [["Mn", "2a", 0, 0, 0], ["Mn", "2b", 0, 0.5, 0], ["Mn", "4h", 0, 0.2482, 0.5], ["Mn", "4i", 0.367, 0, 0.2396], ["Mn", "8j", 0.1322, 0.2453, 0.2567], ["V", "4i", 0.2137, 0, 0.8043], ["O", "4i", 0.0551, 0, 0.3227], ["O", "4i", 0.1843, 0, 0.086], ["O", "4i", 0.3055, 0, 0.865], ["O", "4i", 0.4294, 0, 0.6044], ["O", "8j", 0.0571, 0.2761, 0.8953], ["O", "8j", 0.1843, 0.2239, 0.6369]], "relaxed_in": "r²SCAN+U (U = 1.7 eV on Mn and 1 eV on V)", "starting_structure": "a calculated one from the Materials Project"}, "ground_state": {"method": "r²SCAN+U", "program": "dft", "energy_above_hull_meV_per_atom": 0}, "notes_on_the_results": {"notes": ["By their coarse meshes of k-points, the list's energies can be several meV off.", "Spins are parallel out to 3.05 Å, and opposed in all of the Mn3–Mn5 pairs at 3.09 Å and in all of the Mn2–Mn4 pairs at 3.10 Å. The pairs that O bridges at over 140° are Mn–O–Mn at 4.36 to 4.48 Å (162 to 179°), all opposed.", "This is the lowest state found from 84 collinear starts. The list's distances and energies, per Mn, are from rougher runs with fewer k-points, on the structure relaxed from parallel spins. With the two compared states relaxed and with the full k-points, this state lies 34 meV per Mn below parallel spins. In rougher runs, whose k-points may differ, another magnetic order has nearly the lowest one's energy, and a gap in r²SCAN+U that is about 0.6 eV narrower. The list leaves out further states, from −29 up.", "The electrons with a U may settle in several states, and this is the lowest that a search found in this cell."]}}